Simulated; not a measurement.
{"formula": "RhHf2N2", "space_group": "I4/mmm", "property": "phonon-limited electrical resistivity", "method": {"name": "Harmonic phonons and their coupling to the electrons by linear response in PBEsol, with spin–orbit coupling, and then the Boltzmann equation, whose result our own script scales to the converged plasma energy", "program": "dft", "known_error": "In our tests on 16 heavy metals it gave 0.6 to 1.3 times the measured resistivities, and typically 0.85 times."}, "notes": ["The mesh of phonons stands for a supercell 12 Å wide. The electrons' smearing of 0.4 eV, with which the phonons were calculated, can hide a weak charge-density wave. For the sums over the Fermi surface, the phonons and their coupling were interpolated onto a much denser mesh.", "The resistivity that is given without an axis is the inverse of the conductivity's mean over directions, the mean free path is a mean too, and the plasma energy a root mean square.", "In our tests on 19 superconductors, which were without spin–orbit coupling, λ in PBEsol missed the value inferred from experiment by a factor of 1.4 on average.", "It's in PBEsol since we don't run r²SCAN's linear response with spin–orbit coupling."], "caution": "Some of these results are doubtful; see the notes after them.", "structure": {"cell": {"a": 3.16, "c": 12.286}, "sites": [["Rh", "2a", 0, 0, 0], ["Hf", "4e", 0, 0, 0.3514], ["N", "4e", 0, 0, 0.1708]], "relaxed_in": "r²SCAN", "starting_structure": "a guess, made by putting other elements into another crystal's structure, and relaxing or resizing it with learned potentials"}, "values": {"resistivity_300K_microohm_cm": 15, "resistivity_by_axis_300K_microohm_cm": {"a": 11, "c": 68}, "resistivity_rise_300K_percent_per_K": 0.4, "resistivity_77K_microohm_cm": 2.1, "resistivity_of_8nm_wire_along_best_of_three_axes_300K_microohm_cm": 17, "current_weighted_mean_free_path_300K_nm": 9.1, "drude_lifetime_300K_fs": 11, "electronic_thermal_conductivity_by_wiedemann_franz_300K_W_per_m_K": 48, "plasma_energy_eV": 5.3, "plasma_energy_by_axis_eV": {"a": 6.3, "c": 2.4}, "root_mean_square_fermi_speed_1e6_m_per_s": 0.69, "states_of_both_spins_at_fermi_level_per_eV_per_atom": 0.28, "electron_phonon_coupling_lambda": 0.34, "transport_electron_phonon_coupling": 0.44, "phonon_energy_below_which_half_of_the_transport_coupling_lies_meV": 18, "phonon_energy_below_which_half_of_the_resistivity_at_77K_lies_meV": 14}, "ground_state": {"method": "r²SCAN", "program": "dft", "energy_above_hull_meV_per_atom": 0, "magnetic_order": "none"}, "notes_on_the_results": {"notes": ["The values aren't for the structure given, but for the one to which it relaxes again in PBEsol without spin–orbit coupling, where its volume is 1.6% smaller.", "In μΩ cm, the resistivity is 1207 times the transport coupling, λ_tr, over the square of the plasma energy in eV, times 0.89 for how fully 300 K excites the phonons, and times 0.91 for the rest: the current favours the states that scatter least, and the bands change within kT of the Fermi level. The rise with temperature and the value at 77 K are by Ziman's formula, which at 77 K lay 10 to 80% above the full Boltzmann equation in our tests.", "The wire is a square one along a, the best of three directions at right angles, whose walls scatter every electron diffusely. Wires in other directions may differ: in our two tests on cubic metals, they gave up to 7% more in NiAl, and about twice as much in ReO₃.", "The mean free path isn't scaled to the converged plasma energy, and its convergence with the mesh for the Fermi surface wasn't checked. With an eighth of the points on the mesh for the Fermi surface, the resistivity comes out within 1%, and the wire's differs by under 1%. The full mesh's density of states is within 3% of the converged one. The phonons' own mesh wasn't refined. The phonons were calculated directly at none of the wavevectors that would double the primitive cell, so an instability there could be missed."]}, "run_times": {"this_property": ["PBEsol single point, 2 runs (5 atoms): 4 s (147 k-points) and 6 s (1,600 k-points) on 4 vCPUs (Intel Xeon).", "PBEsol relaxation (5 atoms, 576 k-points, 6 steps): 11 s on 4 vCPUs (Intel Xeon).", "PBEsol+SOC DFPT electron–phonon coupling with its ground state, Boltzmann resistivity and Eliashberg equations (5 atoms, 675 k-points, 25-point q-mesh, 12,800-point fine k- and q-mesh): 2.1 h on 60 vCPUs (Intel Xeon).", "Together these used 126 vCPU-hours."]}}